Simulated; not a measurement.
{"formula": "Zr2GeSb", "space_group": "R-3m", "property": "orbital make-up of the electronic states", "method": {"name": "r²SCAN, with Löwdin's projections of the states", "program": "our DFT code", "known_error": "In our tests on 61 crystals, our DFT code and VASP agreed within 0.05 eV on a centre and 1 point on a share nine times in ten, but another choice of orbitals often changes a share by 10 to 60% of itself, and typically moves a centre by 0.1 eV, or by 0.3 for an early metal's d and 0.7 for a metal's p."}, "notes": ["Our DFT code projects the states on free atoms' orbitals, made orthogonal by Löwdin's method, and our own script averages over energy, so counts and shares are approximate.", "A shell's centre is the mean energy of the middle 80% of its filled states, over all its element's atoms, and its marks are the means around their 10% and 90% points. Its count includes its share of the bonds, so a formally empty shell has one too.", "Energies are from the Fermi level, and states are counted down to −17 eV. A shell may have gaps between its marks, so its centre is a mean and needn't be a level. Weight in a distant band can pull a mark far out, and the centre too.", "Densities of states are of both spins, and are converged to about 5%, except beside narrow peaks and in dips. Those at the Fermi level are averaged over about 0.1 eV, so beside a steep edge they take in its tail.", "The rest of the states lies in shells that aren't named, such as most elements' outer s, or in no orbital, as between the atoms. Most metals' empty p shells aren't projected on, so their neighbours' counts and shares take in part of that weight.", "These states are calculated without spin–orbit coupling, which would split Sb 5p."], "structure": {"cell": {"a": 3.958, "c": 20.057}, "sites": [["Zr", "6c", 0, 0, 0.2595], ["Ge", "3a", 0, 0, 0], ["Sb", "3b", 0, 0, 0.5]], "relaxed_in": "r²SCAN", "starting_structure": "a calculated one from the Alexandria database"}, "values": {"filled_shells": {"Zr 4d": {"electrons_per_atom": 3.0, "centre_eV": -2.62, "lower_mark_eV": null, "upper_mark_eV": -0.6}, "Ge 4s": {"electrons_per_atom": 1.4, "centre_eV": -8.95, "lower_mark_eV": -9.5, "upper_mark_eV": -7.6}, "Ge 4p": {"electrons_per_atom": 3.1, "centre_eV": -2.78, "lower_mark_eV": -4.4, "upper_mark_eV": -1.5}, "Sb 5s": {"electrons_per_atom": 1.5, "centre_eV": -9.94, "lower_mark_eV": -10.8, "upper_mark_eV": -8.2}, "Sb 5p": {"electrons_per_atom": 3.7, "centre_eV": -3.18, "lower_mark_eV": -4.7, "upper_mark_eV": -1.4}}, "states_at_the_fermi_level_per_eV_per_atom": 0.5, "mean_states_per_eV_per_atom_in_ranges_from_the_fermi_level": {"−1.5 to 0 eV": 0.31, "−0.3 to 0 eV": 0.43, "0 to 0.3 eV": 0.51, "0 to 1.5 eV": 0.64}, "shares_at_the_fermi_level_percent": {"Zr 4d": 80, "Sb 5p": 9, "Ge 4p": 6, "the rest": 4}, "states_at_the_fermi_level_per_eV_per_atom_of_its_element": {"Zr 4d": 0.81, "Ge 4s": 0.009, "Ge 4p": 0.12, "Sb 5s": 0.008, "Sb 5p": 0.18}}, "ground_state": {"method": "r²SCAN", "program": "our DFT code", "energy_above_hull_meV_per_atom": 35, "magnetic_order": "none"}, "notes_on_the_results": {"notes": ["Part of Zr 4d lies far down, among the s bands, which pull its lower mark down to −6.7 eV, so that isn't given as a value.", "Within 1.5 eV of the Fermi level the density of states, per eV and atom and averaged over about 0.1 eV, is highest (1.08) at +1.35 eV. Within 1.5 eV of the Fermi level it is lowest (0.16) at −0.95 eV."]}, "run_times": {"this_property": ["Our DFT code, r²SCAN single point with density of states (4 atoms, 11×11×11 k-mesh, 19×19×19 k-mesh for the density of states): 15 s on 16 vCPUs (AMD EPYC)."]}}